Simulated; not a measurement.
{"formula": "HfO2", "space_group": "Pbcn", "property": "effective masses", "method": {"name": "r²SCAN without spin–orbit coupling or phonons, as the bare bands' conductivity masses, averaged over each edge's carriers at 300 K", "program": "The DFT code and BoltzTraP2 26.3.1", "known_error": "We have no test on bands as narrow as its holes', whose masses depend strongly on the functional, and whose real carriers often hop as small polarons, while in our tests the electrons' masses of 12 semiconductors were 8% off HSE06's."}, "notes": ["A carrier's mass is the harmonic mean over directions.", "The distance to the next band is the least at one k-point, among the states within 0.1 eV of the edge.", "Coordinates of k are in the reciprocal axes of the conventional cell.", "The remaining notes are on the crystal's structure and ground state.", "The gap in r²SCAN is typically 20 to 30% too narrow, by our tests."], "values": {"electron_mass_mₑ": 1.1, "electron_masses_by_direction_mₑ": {"along c": 0.76, "along a": 1.2, "along b": 1.4}, "electron_density_of_states_mass_mₑ": 1.7, "effective_density_of_conduction_states_at_300_K_per_cm3": 5.6e+19, "conduction_bottom_at": "near k = (0.01, 0.01, 0.4)", "distance_to_the_next_conduction_band_eV": 0.0, "hole_mass_mₑ": 3.2, "hole_masses_by_direction_mₑ": {"along b": 2.8, "along a": 3.1, "along c": 3.7}, "hole_density_of_states_mass_mₑ": 8.2, "effective_density_of_valence_states_at_300_K_per_cm3": 5.9e+20, "valence_top_at": "Γ", "distance_to_the_next_valence_band_eV": 0.0}, "structure": {"cell": {"a": 4.904, "b": 5.741, "c": 5.223}, "sites": [["Hf", "4c", 0, 0.1779, 0.25], ["O", "8d", 0.2253, 0.1072, 0.5778]], "relaxed_in": "r²SCAN", "starting_structure": "a calculated one from the Alexandria database"}, "ground_state": {"method": "r²SCAN", "program": "dft", "energy_above_hull_meV_per_atom": 27, "magnetic_order": "none"}, "notes_on_the_results": {"notes": ["The remaining notes are on the crystal's structure and ground state.", "The crystal lies 27 meV per atom above another structure of this formula, a measured one (COD 1528988) in space group P2_1/c."]}, "run_times": {"this_property": ["r²SCAN single point with band energies, 2 runs (12 atoms, 72 k-points): 7 s (bands at 1 k-point) and 12 s (bands at 72 k-points) on 4 vCPUs (AMD EPYC).", "r²SCAN single point with band energies, 5 runs (12 atoms, 72 k-points): from 8 s (bands at 279 k-points) to 13 s (bands at 320 k-points) on 16 vCPUs (AMD EPYC), summing to 49 s.", "BoltzTraP2, band interpolation and Boltzmann transport (12 atoms, 8 bands, 743 irreducible k-points): 31 s on 4 vCPUs (AMD EPYC).", "Together these used 16 vCPU-minutes."]}}